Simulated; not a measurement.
{"material": "amorphous SiO₂/largely crystalline HfO₂ with an oxide layer of 75% Sn and 25% W", "family": "dipole layers between amorphous silica and largely crystalline hafnia", "design": {"dopant": "Sn", "codopant": "W", "share": 25}, "added_cations_1e14_per_cm2": {"Sn": 5.44, "W": 1.81}, "method": "Learned potentials made this structure. NEP89 quenched the two films, and PET-MAD relaxed them, and then, with every mass set to 25 u, melted the middle of the stack at 5000 K, held it at 3200 K for 4.5 ps, cooled it to 1400 K in 9 ps and then to 100 K, and relaxed it. r²SCAN at 500 eV (PAW, Γ point, dipole correction) then relaxed it for up to 12 steps, towards 0.12 eV/Å. Atoms tagged 0 stayed where the potentials put them, and those tagged 2 moved as one body. The undoped stacks' and crystalline oxides' values were calculated beforehand in the DFT code, with the same PAW files. A threshold shift is the vacuum step of a blank, which is the same stack with a layer of HfO₂, less this stack's.", "check_against_measurements": "This method missed its check: for six elements, differences between mean shifts were 0.32 V off, where 0.25 was allowed and predicting no change gives 0.44. That supports a large change's direction, and not its size. The other quantities are unchecked. No measured shift was compared for Sn. No measured shift was compared for W.", "limits": "There is no silicon channel, gate metal or fixed charge, and the layer was put at the interface by hand. The potentials have no explicit long-range electrostatics. PET-MAD's energies favour large dipoles more than r²SCAN's do, so it probably exaggerates differences between layers. The slab's free faces can set its gap. The melt's height is fixed by an assumed volume for each oxide, which the added thickness mostly repeats.", "note": "This is one small glass. Its step scatters from glass to glass by 0.6 to 1.2 V, depending on the layer, so only the mean of many is a prediction. A state's shares are as the DFT code divides it among the atoms, and another division would give other shares.", "zero_of_the_shifts": "The blank only adds HfO₂ to HfO₂, which should shift nothing, yet its vacuum step lies 0.26 ± 0.05 V from that of the stack with no layer, for an unknown cause. So the zero of these shifts is unsure by about that much, and those from the blank were mostly more negative than the measured ones. This layer's mean shift is negative from the blank and positive from the stack with no layer, so the calculation doesn't show which way it moves a threshold.", "threshold_shift_of_all_cells_V": {"mean": -0.111, "standard_error": 0.076, "cells": 116, "mean_from_the_stack_with_no_layer": 0.153}, "r2SCAN": {"vacuum_step_hafnia_less_silica_eV": -2.489, "slab_gap_eV": 2.346, "highest_filled_state_shares": {"Si": 0.0, "O": 0.95, "Hf": 0.04, "W": 0.0, "Sn": 0.01}, "lowest_empty_state_shares": {"Si": 0.0, "O": 0.4, "Hf": 0.04, "W": 0.55, "Sn": 0.01}, "threshold_shift_V": 0.945, "largest_force_left_eV_per_angstrom": 0.059, "dopants": {"Sn": {"effective_coordination_number": 4.61, "oxygen_bond_angstrom": 1.99, "share_of_its_oxygens_on_Si": 0.2, "share_of_its_oxygens_on_Hf": 0.72}, "W": {"effective_coordination_number": 4.38, "oxygen_bond_angstrom": 1.84, "share_of_its_oxygens_on_Si": 0.1, "share_of_its_oxygens_on_Hf": 0.8}}, "Si_O_Si_bridges": 45, "oxygens_on_one_Si": 6, "O_O_bonds": 0}, "structure_from_the_learned_potentials": {"cell_angstrom": [10.5, 10.5, 30.0], "elements": "Si O Si Si Si O O O O Si O O Si O O O O O Si O O Si O O Si Si O Si O Si O O O O Si O O Si O Si O O O Si Si O Si Si Si O Si O O O Si O O O O O O O O Si O O O O O Si O O Hf O Hf O O O O O O Hf O O O Hf Hf O Hf O O Hf Hf Hf O O Hf O Hf O O Hf Hf Hf O Hf O O O Hf O O Hf Hf Hf O O O O O O Hf O O Hf O O O O O O O O O O Hf O O Hf Hf O O O O W O O O O Sn O Sn O O Sn O O O Sn O O W Sn Sn O O O O O O", "tags": "00001001110001000001110011011001110110111000011011000011100110111100100022121212221221212222211121112112212222112212212112211122222111111211111111111111111111111111111111", "positions_angstrom": [[8.664, 9.329, 6.427], [10.185, 8.838, 6.366], [7.684, 6.596, 6.28], [7.259, 2.282, 8.706], [8.942, 7.348, 11.207], [2.057, 10.131, 6.348], [5.978, 1.662, 7.912], [2.643, 5.228, 11.016], [9.426, 8.03, 12.624], [2.798, 2.371, 9.291], [9.453, 3.037, 5.433], [3.985, 9.291, 7.823], [4.941, 5.082, 6.453], [10.102, 10.17, 9.764], [10.035, 4.465, 7.682], [1.264, 8.725, 8.412], [8.048, 9.364, 7.947], [1.68, 3.224, 8.479], [7.469, 8.053, 8.746], [1.721, 9.033, 10.983], [3.528, 7.334, 9.568], [2.566, 8.656, 12.324], [6.226, 5.941, 5.937], [8.746, 0.332, 5.816], [5.257, 4.4, 9.403], [3.753, 6.369, 10.851], [8.416, 2.32, 7.59], [9.166, 0.705, 10.61], [4.14, 3.232, 9.55], [5.539, 1.998, 6.366], [4.389, 0.881, 6.096], [5.071, 1.291, 11.806], [10.23, 7.522, 10.203], [7.87, 1.333, 9.859], [3.386, 0.126, 7.137], [2.263, 1.874, 10.741], [0.344, 4.881, 10.105], [2.026, 5.938, 6.3], [8.658, 10.42, 11.881], [4.968, 10.152, 11.908], [6.728, 3.695, 9.331], [6.88, 1.986, 5.443], [7.811, 8.13, 5.678], [4.512, 8.522, 9.124], [0.859, 4.606, 8.596], [10.15, 1.922, 11.024], [1.055, 2.113, 11.782], [1.22, 8.806, 6.79], [1.127, 5.01, 11.522], [5.123, 5.532, 10.578], [9.922, 4.499, 6.053], [8.8, 5.603, 5.658], [1.813, 5.718, 7.901], [5.887, 7.891, 8.606], [0.197, 7.402, 13.468], [1.216, 1.221, 13.141], [3.554, 9.866, 12.683], [4.932, 5.23, 8.056], [3.539, 5.602, 5.835], [3.561, 7.352, 12.125], [0.542, 6.689, 19.103], [0.9, 5.006, 5.537], [4.84, 9.515, 10.4], [0.575, 8.872, 9.849], [7.791, 8.088, 10.327], [1.489, 8.386, 13.501], [4.967, 3.49, 6.142], [1.839, 7.519, 6.047], [8.387, 5.88, 11.613], [8.409, 1.913, 6.019], [7.998, 6.759, 7.894], [3.024, 1.074, 8.381], [6.182, 5.2, 23.041], [7.294, 3.45, 22.751], [7.077, 1.757, 19.126], [10.015, 10.448, 22.553], [9.158, 1.55, 14.018], [7.624, 1.701, 24.565], [6.711, 1.475, 14.365], [4.815, 1.698, 24.517], [10.014, 3.443, 22.549], [3.518, 10.447, 24.14], [5.991, 8.578, 20.904], [2.046, 10.447, 22.748], [7.295, 10.452, 22.751], [2.244, 5.256, 18.635], [0.93, 1.697, 23.03], [3.332, 5.087, 20.279], [0.932, 8.698, 23.033], [2.373, 8.698, 24.562], [2.373, 1.7, 24.556], [8.77, 3.448, 24.138], [0.932, 5.196, 23.031], [7.198, 5.128, 18.249], [0.662, 8.669, 20.841], [8.495, 6.063, 19.946], [6.183, 8.702, 23.039], [3.515, 4.635, 17.387], [4.393, 10.46, 20.452], [2.793, 10.35, 19.123], [4.766, 10.45, 22.557], [9.948, 3.306, 20.376], [9.658, 10.146, 17.122], [8.769, 10.45, 24.14], [7.626, 5.199, 24.567], [4.64, 3.518, 20.539], [10.067, 1.698, 24.509], [4.816, 5.199, 24.516], [2.044, 6.948, 22.749], [6.179, 1.701, 23.04], [0.958, 2.966, 15.421], [7.129, 6.875, 14.379], [3.518, 6.947, 24.141], [3.516, 3.448, 24.14], [9.772, 0.087, 20.392], [10.013, 6.946, 22.549], [4.816, 8.697, 24.512], [0.182, 0.793, 18.693], [2.373, 5.197, 24.562], [10.222, 7.024, 14.942], [5.683, 3.455, 18.866], [8.772, 6.948, 24.141], [7.626, 8.704, 24.566], [5.905, 1.738, 20.881], [7.817, 2.649, 15.681], [0.235, 5.201, 21.016], [4.765, 6.948, 22.556], [10.068, 5.196, 24.506], [4.765, 3.448, 22.557], [2.045, 3.449, 22.744], [10.068, 8.693, 24.509], [6.555, 1.784, 17.154], [3.485, 8.593, 20.684], [5.84, 5.23, 20.954], [8.641, 9.454, 15.134], [7.114, 8.786, 19.118], [8.42, 4.107, 14.494], [7.294, 6.951, 22.756], [4.694, 6.93, 20.353], [4.718, 3.082, 16.842], [6.565, 4.225, 16.56], [8.354, 3.544, 19.029], [8.502, 5.977, 17.154], [8.634, 1.703, 20.695], [0.331, 1.509, 14.79], [9.312, 1.622, 16.489], [6.114, 6.948, 18.807], [3.399, 1.901, 20.394], [4.34, 2.916, 14.906], [7.807, 10.393, 13.605], [0.762, 0.092, 15.791], [7.49, 5.288, 13.279], [8.343, 0.059, 18.834], [1.074, 3.628, 12.332], [8.445, 7.39, 15.75], [0.681, 1.686, 20.92], [0.651, 6.127, 12.559], [6.168, 9.581, 12.822], [1.963, 1.69, 18.92], [3.163, 7.101, 18.671], [3.293, 1.953, 17.526], [9.91, 6.917, 20.493], [1.934, 8.579, 19.174], [5.321, 2.487, 13.314], [1.048, 3.56, 19.025], [0.471, 8.889, 17.883], [8.149, 8.586, 17.372], [6.076, 4.119, 12.608], [5.814, 10.373, 19.046], [8.788, 8.56, 20.365]]}, "structure_after_r2SCAN": {"cell_angstrom": [10.5, 10.5, 30.0], "elements": "Si O Si Si Si O O O O Si O O Si O O O O O Si O O Si O O Si Si O Si O Si O O O O Si O O Si O Si O O O Si Si O Si Si Si O Si O O O Si O O O O O O O O Si O O O O O Si O O Hf O Hf O O O O O O Hf O O O Hf Hf O Hf O O Hf Hf Hf O O Hf O Hf O O Hf Hf Hf O Hf O O O Hf O O Hf Hf Hf O O O O O O Hf O O Hf O O O O O O O O O O Hf O O Hf Hf O O O O W O O O O Sn O Sn O O Sn O O O Sn O O W Sn Sn O O O O O O", "tags": "00001001110001000001110011011001110110111000011011000011100110111100100022121212221221212222211121112112212222112212212112211122222111111211111111111111111111111111111111", "positions_angstrom": [[8.664, 9.329, 6.427], [10.185, 8.838, 6.366], [7.684, 6.596, 6.28], [7.259, 2.282, 8.706], [8.948, 7.31, 11.174], [2.057, 10.131, 6.348], [5.978, 1.662, 7.912], [2.65, 5.213, 11.017], [9.394, 7.961, 12.62], [2.797, 2.37, 9.29], [9.453, 3.037, 5.433], [3.985, 9.291, 7.823], [4.941, 5.082, 6.453], [10.121, 10.192, 9.724], [10.035, 4.465, 7.682], [1.264, 8.725, 8.412], [8.048, 9.364, 7.947], [1.68, 3.224, 8.479], [7.469, 8.053, 8.746], [1.705, 9.051, 10.992], [3.518, 7.333, 9.562], [2.539, 8.646, 12.327], [6.226, 5.941, 5.937], [8.746, 0.332, 5.816], [5.253, 4.402, 9.401], [3.745, 6.369, 10.841], [8.416, 2.32, 7.59], [9.169, 0.695, 10.579], [4.139, 3.231, 9.565], [5.539, 1.998, 6.366], [4.389, 0.881, 6.096], [5.068, 1.225, 11.698], [10.24, 7.528, 10.195], [7.865, 1.335, 9.861], [3.386, 0.126, 7.137], [2.248, 1.87, 10.742], [0.347, 4.871, 10.107], [2.026, 5.938, 6.3], [8.663, 10.336, 11.809], [4.94, 10.105, 11.89], [6.726, 3.695, 9.335], [6.88, 1.986, 5.443], [7.811, 8.13, 5.678], [4.512, 8.522, 9.124], [0.859, 4.606, 8.596], [10.123, 1.916, 11.048], [1.04, 2.106, 11.78], [1.22, 8.806, 6.79], [1.136, 4.99, 11.516], [5.125, 5.543, 10.577], [9.922, 4.499, 6.053], [8.8, 5.603, 5.658], [1.813, 5.718, 7.901], [5.887, 7.891, 8.606], [0.18, 7.361, 13.456], [1.184, 1.199, 13.139], [3.539, 9.85, 12.697], [4.932, 5.23, 8.056], [3.539, 5.602, 5.835], [3.533, 7.347, 12.123], [0.263, 6.435, 18.862], [0.9, 5.006, 5.537], [4.818, 9.484, 10.398], [0.575, 8.884, 9.84], [7.789, 8.062, 10.327], [1.453, 8.367, 13.502], [4.967, 3.49, 6.142], [1.839, 7.519, 6.047], [8.426, 5.811, 11.526], [8.409, 1.913, 6.019], [7.998, 6.759, 7.894], [3.024, 1.074, 8.381], [5.908, 4.961, 22.833], [7.02, 3.211, 22.543], [6.866, 1.542, 18.923], [9.741, 10.209, 22.345], [9.109, 1.482, 13.932], [7.35, 1.462, 24.357], [6.654, 1.44, 14.212], [4.542, 1.459, 24.309], [9.74, 3.204, 22.341], [3.244, 10.208, 23.932], [5.726, 8.37, 20.687], [1.772, 10.208, 22.54], [7.022, 10.213, 22.544], [2.018, 5.027, 18.337], [0.656, 1.458, 22.822], [3.099, 4.829, 19.991], [0.658, 8.458, 22.825], [2.1, 8.459, 24.355], [2.099, 1.461, 24.348], [8.496, 3.208, 23.93], [0.658, 4.957, 22.823], [6.98, 4.931, 18.068], [0.428, 8.409, 20.627], [8.233, 5.848, 19.77], [5.909, 8.463, 22.831], [3.351, 4.45, 17.146], [4.185, 10.208, 20.235], [2.593, 10.107, 18.893], [4.492, 10.211, 22.349], [9.733, 3.081, 20.153], [9.465, 9.969, 16.92], [8.495, 10.211, 23.932], [7.352, 4.96, 24.359], [4.396, 3.277, 20.323], [9.794, 1.459, 24.302], [4.542, 4.96, 24.308], [1.77, 6.708, 22.541], [5.906, 1.462, 22.832], [0.817, 2.916, 15.446], [7.057, 6.757, 14.22], [3.244, 6.708, 23.933], [3.242, 3.208, 23.932], [9.538, -0.139, 20.193], [9.739, 6.707, 22.341], [4.542, 8.458, 24.305], [-0.014, 0.566, 18.528], [2.099, 4.958, 24.354], [10.188, 6.949, 14.926], [5.484, 3.247, 18.675], [8.498, 6.709, 23.933], [7.352, 8.465, 24.359], [5.668, 1.501, 20.675], [7.722, 2.563, 15.555], [0.005, 4.973, 20.807], [4.491, 6.709, 22.348], [9.794, 4.957, 24.298], [4.491, 3.209, 22.35], [1.771, 3.21, 22.537], [9.794, 8.454, 24.301], [6.401, 1.613, 16.958], [3.233, 8.352, 20.472], [5.579, 4.994, 20.753], [8.565, 9.343, 15.027], [6.887, 8.563, 18.91], [8.363, 4.027, 14.381], [7.02, 6.712, 22.548], [4.435, 6.684, 20.125], [4.536, 2.879, 16.642], [6.358, 4.05, 16.356], [8.149, 3.341, 18.815], [8.325, 5.744, 16.991], [8.409, 1.489, 20.478], [0.256, 1.449, 14.766], [9.171, 1.474, 16.386], [5.876, 6.724, 18.608], [3.166, 1.643, 20.213], [4.118, 2.69, 14.721], [7.784, 10.34, 13.51], [0.681, 0.018, 15.748], [7.462, 5.183, 13.122], [8.13, -0.166, 18.638], [1.073, 3.616, 12.34], [8.349, 7.192, 15.62], [0.443, 1.457, 20.729], [0.657, 6.106, 12.549], [6.144, 9.517, 12.788], [1.763, 1.456, 18.723], [2.909, 6.872, 18.459], [3.127, 1.758, 17.376], [9.677, 6.683, 20.274], [1.697, 8.359, 18.96], [5.226, 2.425, 13.19], [0.847, 3.326, 18.82], [0.222, 8.662, 17.694], [7.931, 8.366, 17.19], [5.968, 4.077, 12.55], [5.599, 10.153, 18.823], [8.556, 8.332, 20.154]]}, "run_times": ["melt and quench of 2 cells with the learned potential PET-MAD, 64 runs (170 atoms): 2,104 to 5,144 s each on 4 vCPUs (AMD EPYC, Intel Xeon).", "r²SCAN relaxation, 128 runs (170 atoms): 124 to 938 s each on 16 vCPUs (AMD EPYC, Intel Xeon).", "HSE06 single point, 3 runs (170 atoms): 432 to 1,078 s each on 16 vCPUs (AMD EPYC, Intel Xeon)."]}